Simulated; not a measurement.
{"formula": "TbAu2Si2", "space_group": "I4/mmm", "property": "relaxed structure and formation energy", "method": {"name": "r²SCAN", "program": "our DFT code", "known_error": "On compounds of trivalent lanthanides with 4f in the core in our tests, it missed measured volumes by 1.5% and five formation enthalpies by 0.1 eV per atom on average. Its competing phases and elements may have used one too. Put on one zero, their energies agreed within 0.13 meV per atom in nine of ten, but about one magnetic run in fifty ended in another state."}, "notes": ["A learned potential took the relaxation's first steps, and DFT finished it. No distortion of lower symmetry was looked for, except any that an order of spins or orbitals brings, so the crystal may be unstable against one.", "The values with spin–orbit coupling rest on a further run, with no atom moved. All the others leave it out. The coupling's change in the states at the Fermi level is from a coarse mesh of k-points, which in our tests left it up to 0.06 per eV per atom off.", "The hull is built from a list of measured and predicted phases of these elements, in the same method. Most of those were relaxed by a learned potential and then loosely by DFT, which in a few left the potential's cell as it was.", "The states at the Fermi level are averaged over about 0.1 eV.", "The formation energy is relative to hcp Tb (taken without spin, though weak 5d moments would lower it by about 20 meV per atom), fcc Au and diamond Si.", "Our list of phases has no other structure of this formula, so none was compared.", "Tb is calculated as trivalent, with its 4f electrons held in the core, so their moment and levels are left out. Its PAW file is pslibrary's, regenerated with an added f projector that was set by agreement with VASP.", "Holding 4f in the core leaves false steps in formation energy from one lanthanide to the next. The energy above the hull mostly cancels these steps. A frozen 4f shell overstates the lanthanides' contraction. In our r²SCAN tests against measured cells, insulators' volumes were typically 2% too large with Pr or Nd and 1 to 2% too small with Dy to Tm, against 0.5% too large with Y, La or Lu.", "Its values with spin–orbit coupling are our DFT code's without it, plus the changes that VASP finds in r²SCAN, since our DFT code can't add it with our PAW files that hold 4f electrons in the core."], "values": {"formation_energy_eV_per_atom": -0.615, "energy_above_hull_meV_per_atom": 1, "band_gap_eV": 0.0, "states_at_fermi_level_per_eV_per_atom": 0.23, "unenhanced_sommerfeld_coefficient_mJ_per_K2_per_mol_of_atoms": 0.54, "density_g_per_cm3": 11.01, "volume_Å3_per_atom": 18.37, "magnetic_order_without_4f_moments": "none", "formation_energy_with_spin_orbit_eV_per_atom": -0.611, "band_gap_with_spin_orbit_eV": 0.0, "states_at_fermi_level_with_spin_orbit_per_eV_per_atom": 0.23, "dimensions_of_bonding": 3, "is_polar": false, "nearest_neighbours_Å": {"Si–Si": 2.29, "Au–Si": 2.54, "Tb–Si": 3.22}, "neighbours": {"Tb": "8 Si at 3.22 Å and 8 Au at 3.31 Å", "Au": "4 Si at 2.54 Å, 4 Au at 3.00 Å and 4 Tb at 3.31 Å", "Si": "1 Si at 2.29 Å, 4 Au at 2.54 Å and 4 Tb at 3.22 Å"}, "lowest_mixture_of_other_formulas": [{"formula": "Tb2Au6Si3", "space_group": "P-62m", "share_of_atoms": 0.44, "formation_energy_eV_per_atom": -0.593, "structure_is_from": "Alexandria"}, {"formula": "Tb3Au4Si4", "space_group": "Immm", "share_of_atoms": 0.44, "formation_energy_eV_per_atom": -0.807, "structure_is_from": "OQMD"}, {"formula": "Si", "share_of_atoms": 0.12}], "energy_above_that_mixture_meV_per_atom": 1}, "structure": {"cell": {"a": 4.248, "c": 10.176}, "sites": [["Tb", "2a", 0, 0, 0], ["Au", "4d", 0, 0.5, 0.25], ["Si", "4e", 0, 0, 0.3874]], "relaxed_in": "r²SCAN", "before_relaxation": {"source": "a calculated one from the Materials Project", "space_group": "I4/mmm", "cell": {"a": 4.244, "c": 10.188}, "sites": [["Tb", "2a", 0, 0, 0], ["Au", "4d", 0, 0.5, 0.25], ["Si", "4e", 0, 0, 0.3878]]}}, "measured": ["The measured magnetic order is antiferromagnetic, by magnetic measurements (Felner, Journal of Physics and Chemistry of Solids, 1975). The calculation holds the 4f electrons of Tb in the core, and so leaves out their moments.", "A real order can be non-collinear, or repeat over a longer distance than any of the few arrangements that are calculated."], "notes_on_the_results": {"notes": ["The relaxed crystal is itself among the listed phases, one from the Materials Project, and the Materials Project or the COD lists a sample in its space group.", "No lower state came from starting with parallel spins."]}, "run_times": {"relaxation_and_ground_state": ["The learned potential PET-OMat, first guess at the structure, which DFT may not use (5 atoms): 13 s on 4 vCPUs (AMD EPYC).", "Our DFT code, r²SCAN single point, 5 runs (5 atoms): from 5 s (400 k-points, light settings) to 11 s (972 k-points) on 4 vCPUs (AMD EPYC), summing to 42 s.", "Our DFT code, r²SCAN relaxation (5 atoms, 400 k-points, 5 steps): 12 s on 4 vCPUs (AMD EPYC).", "Our DFT code, r²SCAN single point with band energies (5 atoms, 512 k-points, bands at 210 k-points): 12 s on 4 vCPUs (AMD EPYC)."]}}